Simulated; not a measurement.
{"formula": "Mg7Ag2Ga", "space_group": "P3m1", "property": "Bader charges", "method": {"name": "r²SCAN, with Bader's analysis of the density", "program": "our DFT code", "known_error": "In our tests on over 100 crystals, our DFT code's and VASP's mean charges of an element differed by 0.01 e in the median, and by about 0.3 e at most, in perchlorates, where our DFT code's match a calculation with all the electrons."}, "notes": ["Sites are numbered by element in the order of the structure's list, and are given only where an element's atoms differ by 0.05 e or more.", "A Bader charge is not an oxidation state: in a salt it's usually smaller, and in an alloy it also counts how the atoms share the space.", "Our own script averages the atoms' charges, and gives any maximum of the density on a bond between two like atoms of a non-metal or metalloid to those atoms.", "Electrons between the atoms, as in an electride, count as an atom's unless the density has a maximum there."], "values": {"mean_charges_e": {"Mg": 1.4, "Ag": -3.27, "Ga": -3.25}, "charges_of_unlike_sites_e": {"Mg1": 1.39, "Mg2": 1.39, "Mg3": 1.4, "Mg4": 1.45, "Mg5": 1.37, "Mg6": 1.43, "Mg7": 1.36, "Ag1": -2.99, "Ag2": -3.54}, "mean_basin_volumes_Å3": {"Mg": 8.7, "Ag": 51.7, "Ga": 49.7}}, "structure": {"cell": {"a": 4.642, "c": 11.466}, "sites": [["Mg", "1a", 0, 0, 0], ["Mg", "1a", 0, 0, 0.2582], ["Mg", "1a", 0, 0, 0.5252], ["Mg", "1b", "1/3", "2/3", 0.3685], ["Mg", "1b", "1/3", "2/3", 0.8502], ["Mg", "1c", "2/3", "1/3", 0.1467], ["Mg", "1c", "2/3", "1/3", 0.6804], ["Ag", "1a", 0, 0, 0.7625], ["Ag", "1b", "1/3", "2/3", 0.109], ["Ga", "1c", "2/3", "1/3", 0.4205]], "relaxed_in": "r²SCAN", "starting_structure": "a calculated one from the Alexandria database"}, "ground_state": {"method": "r²SCAN", "program": "our DFT code", "energy_above_hull_meV_per_atom": 78, "magnetic_order": "none"}, "run_times": {"this_property": ["Our DFT code, r²SCAN single point with Bader charges (10 atoms, 540 k-points): 44 s on 4 vCPUs (Intel Xeon)."]}}